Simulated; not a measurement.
{"material": "Hf0.5Zr0.5O2, as a (101) film at -2% biaxial strain", "series": ["Hf0.5Zr0.5O2, in a cell of 32 formula units, as a film at -2% strain: the film's plane changes", "Hf0.5Zr0.5O2, in a cell of 32 formula units, as a (101) film: the strain changes", "Fluorite oxides, in a cell of 32 formula units, as a (101) film at -2% strain: the host changes"], "method": "Plane-wave PAW DFT in our DFT code, with static nuclei, in a neutral periodic cell of 32 formula units, Hf16Zr16O64. Structures were searched with the learned potential PET-MAD, which also proposed the steps, and relaxed on r²SCAN+rVV10's forces at the k-point (¼, ¼, ¼). Values in r²SCAN, PBEsol and LDA are each relaxed again in that functional, on its own lattice, and HSE06's are single points on the r²SCAN+rVV10 structures. Energies, gaps and charges are taken on four k-points that include Γ, after a search for lower electronic states, which also tries spin in the main method, and in the others if the gap is narrow. A gap is between the last filled and the first empty level there, a defect's included. The smooth cutoff is centred at 570 eV, or 510 eV in HSE06. The film is a bulk cell with no surfaces, whose plane is held at this strain from the same composition's stress-free polar phase (positive is tensile). It can stretch and shear out of that plane. The polar phase's long axis is a, its polar and spacer layers alternate along b, and its polar axis is c. Space groups are those of the pure oxides. Each phase was tested for a plateau by relaxing its atoms further, towards 0.001 eV/Å, and then its cell if they moved, and any fall of over 0.5 meV per formula unit was kept. The cations are in one fixed quasi-random arrangement. Coordinations are Hoppe's effective ones, with their weighted bond lengths. Each rival phase is clamped to the same plane, in the lowest of the orientations that fit it best. The polar phase has the film's named orientation, and is listed again in its own lowest one, which is the fair match for its rivals. Lattices are in the first one's axes. The other methods keep the main one's orientations, which needn't be their lowest, as the functionals differ in how far they favour a denser one. A phase that wasn't found may last in an orientation that fits less well. Two cells' levels are lined up by the mean electrostatic potential at their O atoms. There is no vibrational, surface or interface energy.", "known_errors": ["The checks against measurements give mean differences, for r²SCAN+rVV10 unless another method is named. Our marks were set beforehand. A value's is in brackets, and changes between compositions or stresses have to be within 50% of their size, with 80% going the right way.", "The polar phase's lattice constants, against measured ones of HfO2 with Ce, Y or Zr and of ZrO2: 0.6% off on 16 values (mark 1%). This met our marks.", "The HSE06 gap, against a film of Hf0.5Zr0.5O2: 6% too high on 1 value (mark 10%). This met our marks.", "The tetragonal phase's energy over the monoclinic's at 0 K, against the heats of that change in hot HfO2 and ZrO2: 28% too high on 2 values (mark 30%); the change is 98% off. This missed our marks.", "Whether the dopants with which one lab found a high remanent polarisation (Y, La, Sr, Ba, Nd, Sm and Er) favour polar over monoclinic HfO2, at 6.25%, more than those with a low one (Al, Ga, In, Mg, Co and Ni): 42 of 42 pairs go the right way. This met our marks. The order within either group wasn't tested.", "Which way HfO2's phases move with more Y, Sr, Ba, Mg or Ce, against experiment: 5 of 6 go the right way. This met our marks. The wrong one is Mg's.", "Other dopants weren't checked, nor the effects of vacancies or strain.", "VASP's r²SCAN+rVV10 differs by 6% on 23 energies (of 36 meV per formula unit on average).", "In undoped crystals, on 33 energies (of 47 meV per formula unit on average), the differences from the RPA are 6% for r²SCAN+rVV10, 33% for r²SCAN, 13% for PBEsol, 35% for LDA and 50% for HSE06.", "A doped cell's stress-free phases are searched twice, the second time harder. So a lower form may remain.", "Another quasi-random arrangement of the dopants changed 84 energies between phases by 24% on average, and 28 meV per formula unit at most."], "doubts": ["Some of these results are doubtful; see the notes after them."], "energy_over_the_polar_phase_meV_per_formula_unit": {"monoclinic (P2₁/c)": {"r²SCAN+rVV10": 29.3, "r²SCAN": 9.6, "PBEsol": 21.5, "LDA": 41.5, "HSE06": -8.2, "methods_agree_on_the_sign": "no"}, "antipolar orthorhombic (Pbca)": {"r²SCAN+rVV10": -26.5, "r²SCAN": -22.7, "PBEsol": -23.0, "LDA": -25.0, "HSE06": -20.8, "methods_agree_on_the_sign": "yes"}, "tetragonal (P4₂/nmc)": {"r²SCAN+rVV10": 53.8, "r²SCAN": 55.8, "PBEsol": 49.4, "LDA": 37.1, "HSE06": 50.5, "methods_agree_on_the_sign": "yes"}, "best-oriented polar": {"r²SCAN+rVV10": 0.0, "r²SCAN": 0.0, "PBEsol": 0.0, "LDA": 0.0, "HSE06": 0.0, "methods_agree_on_the_sign": "too close to tell"}}, "lowest_of_these": {"r²SCAN+rVV10": "antipolar", "r²SCAN": "antipolar", "PBEsol": "antipolar", "LDA": "antipolar", "HSE06": "antipolar"}, "changes": {"from": "Hf0.5Zr0.5O2, as a (101) film at 0% biaxial strain", "the monoclinic (P2₁/c) phase's energy over that of the polar phase in the film's named orientation, in meV per formula unit": {"r²SCAN+rVV10": -62.5, "r²SCAN": -82.7, "PBEsol": -61.9, "LDA": -47.2, "HSE06": -107.2, "methods_agree_on_the_sign": "yes"}, "the antipolar orthorhombic (Pbca) phase's energy over that of the polar phase in the film's named orientation, in meV per formula unit": {"r²SCAN+rVV10": -10.8, "r²SCAN": -10.7, "PBEsol": -10.1, "LDA": -10.2, "HSE06": -10.4, "methods_agree_on_the_sign": "yes"}, "the tetragonal (P4₂/nmc) phase's energy over that of the polar phase in the film's named orientation, in meV per formula unit": {"r²SCAN+rVV10": -1.4, "r²SCAN": -1.8, "PBEsol": -2.4, "LDA": -3.7, "HSE06": -5.1, "methods_agree_on_the_sign": "too close to tell"}, "the best-oriented polar phase's energy over that of the polar phase in the film's named orientation, in meV per formula unit": {"r²SCAN+rVV10": 0.0, "r²SCAN": 0.0, "PBEsol": 0.0, "LDA": 0.0, "HSE06": 0.0, "methods_agree_on_the_sign": "too close to tell"}, "the polar phase's gap, in eV": {"r²SCAN+rVV10": 0.04, "r²SCAN": 0.03, "PBEsol": 0.02, "LDA": 0.02, "HSE06": 0.04, "methods_agree_on_the_sign": "too close to tell"}, "the polar phase's last filled and first empty levels, in eV": {"HSE06": [-0.04, 0.0]}}, "phases": {"polar orthorhombic (Pca2₁)": {"search": "PET-MAD relaxed 1 start, of which 1 kept this phase, and r²SCAN+rVV10 refined 1.", "r²SCAN+rVV10": {"a_b_c_A": [5.249, 4.939, 5.055], "angles_deg": [90.0, 87.8, 90.0], "volume_per_cation_site_A3": 32.74, "by_element": {"Hf": {"coordination": 6.8, "bond_A": 2.119, "bader_charge_e": 2.73}, "Zr": {"coordination": 6.8, "bond_A": 2.131, "bader_charge_e": 2.69}, "O": {"coordination": 3.4, "bond_A": 2.123, "bader_charge_e": -1.35}}, "mean_anion_shifts_from_fluorite_A": {"tetragonal_along_a": 0.355, "polar_along_c": 0.302, "antipolar_along_c": 0.304}, "mean_stress_in_the_plane_GPa": -8.5}, "r²SCAN": {"a_b_c_A": [5.264, 4.95, 5.073], "angles_deg": [90.0, 87.8, 90.0]}, "PBEsol": {"a_b_c_A": [5.242, 4.934, 5.049], "angles_deg": [90.0, 87.8, 90.0]}, "LDA": {"a_b_c_A": [5.198, 4.897, 5.005], "angles_deg": [90.0, 87.8, 90.0]}, "gap_eV": {"r²SCAN+rVV10": 4.62, "r²SCAN": 4.61, "PBEsol": 4.05, "LDA": 4.08, "HSE06": 5.76}}, "monoclinic (P2₁/c)": {"search": "PET-MAD relaxed 2 starts, of which 2 kept this phase, and r²SCAN+rVV10 refined 2.", "r²SCAN+rVV10": {"a_b_c_A": [5.477, 4.939, 5.193], "angles_deg": [90.1, 84.1, 90.1], "volume_per_cation_site_A3": 34.93, "by_element": {"Hf": {"coordination": 6.1, "bond_A": 2.104, "bader_charge_e": 2.73}, "Zr": {"coordination": 6.2, "bond_A": 2.12, "bader_charge_e": 2.69}, "O": {"coordination": 3.2, "bond_A": 2.116, "bader_charge_e": -1.35}}, "mean_stress_in_the_plane_GPa": -1.1}, "r²SCAN": {"a_b_c_A": [5.5, 4.95, 5.206], "angles_deg": [90.1, 84.0, 90.1]}, "PBEsol": {"a_b_c_A": [5.471, 4.934, 5.191], "angles_deg": [90.1, 84.0, 90.1]}, "LDA": {"a_b_c_A": [5.414, 4.897, 5.154], "angles_deg": [90.1, 84.1, 90.1]}, "gap_eV": {"r²SCAN+rVV10": 4.85, "r²SCAN": 4.85, "PBEsol": 4.27, "LDA": 4.26, "HSE06": 6.0}, "last_filled_and_first_empty_levels'_shifts_from_the_polar_phase_eV": {"HSE06": [-0.13, 0.11]}}, "antipolar orthorhombic (Pbca)": {"search": "PET-MAD relaxed 4 starts, of which 4 kept this phase, and r²SCAN+rVV10 refined 2.", "r²SCAN+rVV10": {"a_b_c_A": [5.233, 4.939, 5.051], "angles_deg": [90.0, 88.0, 90.0], "volume_per_cation_site_A3": 32.62, "by_element": {"Hf": {"coordination": 6.8, "bond_A": 2.123, "bader_charge_e": 2.73}, "Zr": {"coordination": 6.8, "bond_A": 2.135, "bader_charge_e": 2.69}, "O": {"coordination": 3.4, "bond_A": 2.127, "bader_charge_e": -1.35}}, "mean_stress_in_the_plane_GPa": -7.2}, "r²SCAN": {"a_b_c_A": [5.244, 4.95, 5.068], "angles_deg": [90.0, 88.1, 90.0]}, "PBEsol": {"a_b_c_A": [5.227, 4.934, 5.044], "angles_deg": [90.0, 88.0, 90.0]}, "LDA": {"a_b_c_A": [5.187, 4.897, 5.0], "angles_deg": [90.0, 88.0, 90.0]}, "gap_eV": {"r²SCAN+rVV10": 4.55, "r²SCAN": 4.54, "PBEsol": 3.98, "LDA": 3.99, "HSE06": 5.69}, "last_filled_and_first_empty_levels'_shifts_from_the_polar_phase_eV": {"HSE06": [-0.09, -0.16]}}, "tetragonal (P4₂/nmc)": {"search": "PET-MAD relaxed 2 starts, of which 2 kept this phase, and r²SCAN+rVV10 refined 2.", "r²SCAN+rVV10": {"a_b_c_A": [5.206, 4.939, 5.09], "angles_deg": [90.0, 87.9, 90.0], "volume_per_cation_site_A3": 32.7, "by_element": {"Hf": {"coordination": 6.6, "bond_A": 2.126, "bader_charge_e": 2.73}, "Zr": {"coordination": 6.7, "bond_A": 2.14, "bader_charge_e": 2.69}, "O": {"coordination": 3.3, "bond_A": 2.133, "bader_charge_e": -1.36}}, "mean_stress_in_the_plane_GPa": -7.4}, "r²SCAN": {"a_b_c_A": [5.234, 4.95, 5.104], "angles_deg": [90.0, 87.8, 90.0]}, "PBEsol": {"a_b_c_A": [5.191, 4.934, 5.083], "angles_deg": [90.0, 88.0, 90.0]}, "LDA": {"a_b_c_A": [5.12, 4.897, 5.04], "angles_deg": [90.0, 88.3, 90.0]}, "gap_eV": {"r²SCAN+rVV10": 4.84, "r²SCAN": 4.85, "PBEsol": 4.23, "LDA": 4.14, "HSE06": 5.97}, "last_filled_and_first_empty_levels'_shifts_from_the_polar_phase_eV": {"HSE06": [-0.08, 0.12]}}, "non-polar orthorhombic (Pbcn)": {"search": "PET-MAD relaxed 2 starts, of which 0 kept this phase, and r²SCAN+rVV10 refined 1.", "not_found": "In r²SCAN+rVV10 it relaxed to a structure nearer to the monoclinic phase. It ended 0.20 Å rms from the pure monoclinic phase, with 0 atoms over 0.7 Å from its sites, and 43% of the way to the Pbcn phase. That end lies at +29.3 meV per formula unit from the polar phase."}, "best-oriented polar": {"search": "PET-MAD relaxed 4 starts, of which 4 kept this phase, and r²SCAN+rVV10 refined 4.", "r²SCAN+rVV10": {"a_b_c_A": [5.249, 4.939, 5.055], "angles_deg": [90.0, 87.8, 90.0], "volume_per_cation_site_A3": 32.74, "by_element": {"Hf": {"coordination": 6.8, "bond_A": 2.119, "bader_charge_e": 2.73}, "Zr": {"coordination": 6.8, "bond_A": 2.131, "bader_charge_e": 2.69}, "O": {"coordination": 3.4, "bond_A": 2.123, "bader_charge_e": -1.35}}, "mean_stress_in_the_plane_GPa": -8.5}, "r²SCAN": {"a_b_c_A": [5.264, 4.95, 5.073], "angles_deg": [90.0, 87.8, 90.0]}, "PBEsol": {"a_b_c_A": [5.242, 4.934, 5.049], "angles_deg": [90.0, 87.8, 90.0]}, "LDA": {"a_b_c_A": [5.198, 4.897, 5.005], "angles_deg": [90.0, 87.8, 90.0]}, "gap_eV": {"r²SCAN+rVV10": 4.62, "r²SCAN": 4.61, "PBEsol": 4.05, "LDA": 4.08, "HSE06": 5.76}, "last_filled_and_first_empty_levels'_shifts_from_the_polar_phase_eV": {"HSE06": [0.0, 0.0]}}}, "r²SCAN+rVV10_structure_of_the_polar_phase": {"cell_A": [[10.495, 0.003, 0.185], [0.0, 9.878, 0.0], [0.205, 0.003, 10.109]], "fractional_positions": {"Hf": "0.0167 0.0090 0.0004; 0.0168 0.0095 0.5003; 0.9827 0.2390 0.7492; 0.0169 0.5090 0.5009; 0.9835 0.7395 0.2502; 0.2671 0.2417 0.5005; 0.2668 0.7410 0.5001; 0.4833 0.2399 0.2502; 0.4836 0.2398 0.7500; 0.5172 0.5089 0.0007; 0.5169 0.5086 0.5005; 0.4833 0.7389 0.2498; 0.7332 0.0111 0.7499; 0.7666 0.2406 0.0000; 0.7667 0.2411 0.5008; 0.7668 0.7417 0.0011", "Zr": "0.9836 0.2398 0.2499; 0.0152 0.5085 0.9998; 0.9831 0.7408 0.7496; 0.2335 0.0096 0.2498; 0.2332 0.0108 0.7487; 0.2667 0.2417 0.0001; 0.2338 0.5102 0.2499; 0.2335 0.5099 0.7488; 0.2659 0.7410 0.0002; 0.5166 0.0087 0.0002; 0.5160 0.0091 0.4998; 0.4840 0.7396 0.7494; 0.7335 0.0102 0.2492; 0.7332 0.5097 0.2496; 0.7334 0.5094 0.7498; 0.7669 0.7418 0.5001", "O": "0.1309 0.1451 0.1243; 0.1177 0.1478 0.3758; 0.1304 0.1478 0.6240; 0.1158 0.1478 0.8744; 0.0645 0.4134 0.1855; 0.1854 0.4123 0.4361; 0.0634 0.4134 0.6853; 0.1860 0.4128 0.9351; 0.1304 0.6465 0.1257; 0.1173 0.6485 0.3756; 0.1314 0.6464 0.6239; 0.1171 0.6477 0.8749; 0.0644 0.9126 0.1841; 0.1859 0.9125 0.4362; 0.0636 0.9148 0.6841; 0.1857 0.9131 0.9344; 0.3820 0.1045 0.1254; 0.3673 0.1040 0.3750; 0.3814 0.1056 0.6245; 0.3679 0.1031 0.8743; 0.3151 0.3360 0.1862; 0.4354 0.3388 0.4338; 0.3148 0.3358 0.6849; 0.4367 0.3386 0.9332; 0.3822 0.6038 0.1246; 0.3678 0.6029 0.3751; 0.3812 0.6040 0.6234; 0.3680 0.6017 0.8750; 0.3155 0.8357 0.1866; 0.4360 0.8375 0.4337; 0.3142 0.8366 0.6837; 0.4357 0.8378 0.9345; 0.6310 0.1476 0.1248; 0.6176 0.1496 0.3751; 0.6315 0.1470 0.6253; 0.6184 0.1487 0.8745; 0.5638 0.4135 0.1848; 0.6857 0.4122 0.4356; 0.5636 0.4132 0.6845; 0.6858 0.4119 0.9359; 0.6308 0.6469 0.1247; 0.6164 0.6475 0.3750; 0.6311 0.6454 0.6245; 0.6174 0.6476 0.8761; 0.5647 0.9130 0.1862; 0.6862 0.9133 0.4352; 0.5649 0.9147 0.6867; 0.6869 0.9124 0.9342; 0.8812 0.1039 0.1235; 0.8674 0.1029 0.3757; 0.8808 0.1034 0.6245; 0.8673 0.1019 0.8744; 0.8146 0.3366 0.1830; 0.9350 0.3386 0.4355; 0.8143 0.3352 0.6852; 0.9353 0.3372 0.9326; 0.8812 0.6052 0.1251; 0.8688 0.6023 0.3751; 0.8817 0.6036 0.6247; 0.8662 0.6037 0.8757; 0.8148 0.8358 0.1857; 0.9367 0.8391 0.4332; 0.8142 0.8374 0.6856; 0.9358 0.8382 0.9360"}}, "notes_on_the_results": {"doubts": ["The cell that is listed as the monoclinic phase is strongly distorted, and lies 36% of the way to the tetragonal phase."]}, "run_times": ["one phase's search with PET-MAD, and its r²SCAN+rVV10 relaxations in our DFT code, 5 runs (96 atoms): 59 to 85 s each on 4 vCPUs (AMD EPYC).", "tighter r²SCAN+rVV10 relaxations of the phases in our DFT code, 6 runs (96 atoms): 49 to 124 s each on 8 vCPUs (AMD EPYC 9755, Intel Xeon).", "one phase's r²SCAN+rVV10 relaxations in our DFT code as a clamped film, with starts and steps from PET-MAD, 6 runs (96 atoms): 52 to 253 s each on 8 vCPUs (AMD EPYC 9755, Intel Xeon).", "r²SCAN+rVV10 single points in our DFT code, with a search for lower electronic states and Bader charges (96 atoms): 1,922 s on 8 vCPUs (AMD EPYC 9755).", "the phases, bands and saddle relaxed again in r²SCAN, in our DFT code, with steps from PET-MAD (96 atoms): 3,473 s on 8 vCPUs (AMD EPYC 9755).", "tighter r²SCAN relaxations of the phases in our DFT code (96 atoms): 242 s on 8 vCPUs (AMD EPYC 9755).", "r²SCAN single points in our DFT code, with a search for lower electronic states (96 atoms): 955 s on 8 vCPUs (AMD EPYC 9755).", "the phases, bands and saddle relaxed again in PBEsol, in our DFT code, with steps from PET-MAD (96 atoms): 2,288 s on 8 vCPUs (AMD EPYC 9755).", "tighter PBEsol relaxations of the phases in our DFT code (96 atoms): 206 s on 8 vCPUs (AMD EPYC 9755).", "PBEsol single points in our DFT code, with a search for lower electronic states (96 atoms): 170 s on 8 vCPUs (AMD EPYC 9755).", "the phases, bands and saddle relaxed again in LDA, in our DFT code, with steps from PET-MAD (96 atoms): 2,054 s on 8 vCPUs (AMD EPYC 9755).", "tighter LDA relaxations of the phases in our DFT code (96 atoms): 149 s on 8 vCPUs (AMD EPYC 9755).", "LDA single points in our DFT code, with a search for lower electronic states (96 atoms): 222 s on 8 vCPUs (AMD EPYC 9755).", "HSE06 single points in our DFT code, with a search for lower electronic states, 2 runs (96 atoms): 73 to 86 s each on one H100."]}